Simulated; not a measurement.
{"formula": "Sc6CrTe2", "space_group": "P-62m", "property": "magnetic ground state among collinear orders", "method": {"name": "r²SCAN", "program": "dft", "known_error": "On metals of V to Ni other than oxides and halides in our tests, it told rightly whether a magnet has a net moment or is an antiferromagnet in 82 of 96, made strong magnets' net moments 14% too large on average, and gave moments to 13 of 22 that have no magnetic order. Its competing phases and elements may have used any of our builds. Put on one zero, their energies agreed within 0.13 meV per atom in nine of ten, but about one magnetic run in fifty ended in another state."}, "notes": ["The moments are spins alone, and a site's is that within a sphere whose radius is about 0.4 of its atom's shortest bond.", "A label such as Sc1 counts that element's sites, in the structure's order.", "The values with spin–orbit coupling rest on a further run, with no atom moved and the spins started along c. All the others leave it out.", "Plain r²SCAN's moments in the antiferromagnetic metals that we tested were about right where the measured ones are large, but 1 to 2 μB too high where those are about 2 μB or less. Plain r²SCAN also gives moments, small or large, to many metals that have no magnetic order.", "r²SCAN puts the magnetic metals Cr, Fe and Co too low in energy beside many of their compounds, so this crystal's energy above the hull may be too high."], "caution": "Some of these results are doubtful; see the notes after them.", "structure": {"cell": {"a": 7.7, "c": 3.974}, "sites": [["Sc", "3f", 0.3952, 0, 0], ["Sc", "3g", 0.7607, 0, 0.5], ["Cr", "1a", 0, 0, 0], ["Te", "2d", "1/3", "2/3", 0.5]], "relaxed_in": "r²SCAN", "starting_structure": "a calculated one from the Alexandria database"}, "values": {"magnetic_order": "antiferromagnetic", "kind_of_order_is_decided_in_this_method": true, "net_moment_μB_per_formula_unit": 0.0, "site_moments_μB": {"Sc1": [0.39, -0.39], "Cr": [2.99, -2.99]}, "with_spin_orbit": {"sizes_of_spin_moments_μB": {"Sc": {"from": 0.0, "to": 0.38}, "Cr": 2.99}}, "without_it_on_the_same_k_points": {"sizes_of_spin_moments_μB": {"Sc": {"from": 0.0, "to": 0.38}, "Cr": 3.0}}, "list_of_orders": [{"order": "the ground state's order (spins opposed in all of the Cr–Cr pairs at 4.01 Å and none at 7.68 Å)", "energy_meV_per_magnetic_atom": -58}, {"order": "spins opposed in all of the Cr–Cr pairs at 4.01 Å and 2/3 at 7.68 Å", "energy_meV_per_magnetic_atom": -30}, {"order": "parallel spins on Cr", "energy_meV_per_magnetic_atom": 0}, {"order": "spins opposed in none of the Cr–Cr pairs at 4.01 Å and 2/3 at 7.68 Å", "energy_meV_per_magnetic_atom": 6.6}]}, "ground_state": {"method": "r²SCAN", "program": "dft", "energy_above_hull_meV_per_atom": 7}, "notes_on_the_results": {"notes": ["By their coarse meshes of k-points, the list's energies can be several meV off.", "Spins are opposed in all of the Cr–Cr pairs at 3.97 Å. The spins form alternating (001) layers, 4.0 Å apart.", "This is the lowest state found from five collinear starts. The list's distances and energies, per Cr, are from rougher runs with fewer k-points, on the structure relaxed from parallel spins. With the two compared states relaxed and with the full k-points, this state lies 75 meV per Cr below the state whose large Cr spins are parallel. The list leaves out the state without moments, which lies at +541."]}}